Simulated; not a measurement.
{"property": "migration barrier, by several methods", "host": "BAs", "host_structure": "zinc-blende", "defect": "interstitial Sn", "charge": 2, "unpaired_electrons": 0, "definition": "The highest point of the lowest path that was found on which the guest can travel without end in at least one direction, counted from the defect's lowest form (a form is a relaxed local minimum), at a fixed charge and spin. As for diffusion in equilibrium, the path needn't pass through that form, though a guest that starts there has to get out of it first. The guest may take a host atom's site while that atom stays beside it (within 3.3 Å for the lowest form, unless the path has a lower one, and about 4.7 Å on the way, or 0.3 Å more in the larger cell). It leaves out the energy to form the defect, and any trapping at others. That path is r²SCAN's, for travel in all three dimensions. A rough first look in r²SCAN tried the charges +4, +2 and 0. This one was taken as the lowest of those over part of the gap. It needn't be the stable one at a given Fermi level.", "in_every_method": "The structures are r²SCAN's, in fixed supercells on the host's r²SCAN lattice, and the other methods' values are at those. A method shares the doubts of those that it builds on. There is no zero-point, thermal or spin–orbit term, and the two functionals have no added dispersion term. The values are for supercells with no spin polarisation, and a state with opposite moments on two parts of the defect can be lower. A charged cell has a uniform background, and no correction, which would nearly cancel in a barrier.", "check_against_measurements": "Only the two functionals were set against measurements of anything like this defect. The search can miss a lower form or path, which no later method would mend, and a measured barrier can include trapping or be along a harder direction.", "methods": [{"method": "r²SCAN", "program": "dft", "how": "Plane-wave PAW DFT, on the host's r²SCAN lattice, with the supercell fixed and all atoms free. Forms were relaxed from many starts and joined by climbing-image elastic bands, in r²SCAN at 420 eV, in 64 sites with 2×2×2 k-points. The search then went on from its low forms and hops in 216 sites with one mean-value k-point. In all it took 280 relaxations and 223 bands in r²SCAN. r²SCAN's barrier is from single points on the deciding structures, at 520 eV with 2×2×2 k-points. Those runs were made earlier, and aren't among the times below.", "known_error": "It missed 10 loosely measured barriers of interstitials, most in nitrides, by 0.43 eV on average (at worst 1.15 too low).", "doubts": ["Some of these results are doubtful; see the notes after them."], "barrier_eV": 3.09, "notes_on_the_results": {"doubts": ["r²SCAN's barrier changed by +1.13 eV from the smaller supercell to the larger, so it may not be converged in the cell's size.", "In r²SCAN the search met a form with two or more host atoms on other elements' sites, 2.9 eV under the path's top. It doesn't follow such forms, and a path through them could be lower."]}}, {"method": "HSE06", "program": "dft", "how": "r²SCAN's value, plus the change from r²SCAN to HSE06 in self-consistent single points, in 64 sites at 520 eV with 2×2×2 k-points.", "known_error": "With its own structures it did about as well as r²SCAN on those.", "barrier_eV": 3.1}, {"method": "RPA+ on r²SCAN's orbitals", "program": "dft", "how": "r²SCAN's value, plus the change from r²SCAN to exact exchange with random-phase correlation and a local short-range correction, evaluated once on r²SCAN's orbitals. That is for the whole cell of 64 sites at 500 eV, without the cores' correlation, at the one k-point (½, ½, 0).", "known_error": "It wasn't checked on this sort of defect, and was no nearer than r²SCAN to other guests' measured barriers. Another k-point moved its change by up to 0.24 eV in a test with a small gap, and by 0.03 or less in four others.", "barrier_eV": 3.04, "each_run_with_its_scf": ["16.9 minutes on 32 vCPUs, with 18 GiB", "23.1 minutes on 32 vCPUs, with 18 GiB"]}, {"method": "RPA+ on HSE06's orbitals", "program": "dft", "how": "HSE06's value, plus the change from HSE06 to exact exchange with random-phase correlation and a local short-range correction, evaluated once on HSE06's orbitals. That is for the whole cell of 64 sites at 500 eV, without the cores' correlation, at the one k-point (½, ½, 0).", "known_error": "It wasn't checked on this sort of defect, and was no nearer than r²SCAN to other guests' measured barriers. Other k-points moved its change by up to 0.05 eV in five hops in Si and Ge.", "barrier_eV": 3.07, "each_run_with_its_scf": ["26.3 minutes on 32 vCPUs, with 21 GiB", "31.6 minutes on 32 vCPUs, with 22 GiB"]}, {"method": "CCSD(T) embedded in RPA+", "program": "dft", "how": "The value in RPA+ on HSE06's orbitals, plus the change when coupled cluster with singles, doubles and perturbative triples replaces it for a region around the defect, in the same cell and at the same k-point. It keeps about 8 to 11 virtual natural orbitals for each occupied one, with an MP2 correction for more. The rest of the crystal stays in RPA+.", "known_error": "It wasn't checked on this sort of defect, and was no nearer than r²SCAN to other guests' measured barriers. A larger region or more virtual orbitals moved it by up to 0.03 eV in five simple closed-shell hops.", "why_null": "It wasn't run, since a region of whole shells, with all the nearest neighbours of the atoms that change, would have over about 48 occupied orbitals, the limit that was set for these machines' memory.", "barrier_eV": null}], "structures": {"about": "r²SCAN's places in the smaller cell, in Å, of the atoms near the change, at the minimum and then at the saddle, where like atoms are paired by nearness. The saddle needn't lie beside the minimum, so the arrows needn't show a single hop, and an atom's periodic image may be nearer to the guest than the place that is shown.", "unit_cell_ang": [[4.784, 0.0, 0.0], [0.0, 4.784, 0.0], [0.0, 0.0, 4.784]], "supercell_ang": [[0.0, 0.0, 9.568], [9.568, 0.0, 0.0], [0.0, 9.568, 0.0]], "atoms": ["Sn 0.00 0.00 0.00 → -0.52 -0.20 1.41", "B -2.28 -0.70 -2.28 → -0.48 -0.50 -0.69", "B -2.37 -2.53 0.15 → -1.74 -1.55 -0.60", "As -1.34 -1.38 1.47 → -1.74 -2.53 1.03", "B -2.44 0.79 -2.44 → -2.41 0.13 -2.50", "As -1.00 -1.38 -3.59 → -1.14 -1.16 -3.57", "As -3.58 -1.38 -1.00 → -3.56 -1.05 -1.28", "As 1.47 -1.38 -1.34 → 1.29 -1.23 -1.24", "As -3.56 -3.63 1.31 → -3.67 -3.77 1.48", "As -1.24 1.69 -1.24 → -1.21 1.27 -1.30", "B 0.08 -2.41 2.51 → -0.02 -2.57 2.38", "B -2.38 0.03 2.52 → -2.36 0.19 2.60", "As -1.11 -3.61 -1.11 → -0.99 -3.64 -1.22", "As 1.42 1.39 1.42 → 1.44 1.39 1.47", "B 0.15 -2.53 -2.37 → 0.13 -2.40 -2.45", "B -2.32 -4.75 2.47 → -2.34 -4.89 2.57", "As -1.14 1.22 3.67 → -1.16 1.35 3.80", "As -3.69 1.47 -3.69 → -3.59 1.28 -3.57", "As -1.12 -3.60 3.66 → -1.14 -3.65 3.73", "As 1.27 -1.16 3.67 → 1.24 -1.16 3.63", "B -2.33 -2.43 -4.74 → -2.32 -2.37 -4.73", "B 0.07 2.45 2.52 → 0.10 2.51 2.57", "B -4.74 -2.43 -2.33 → -4.73 -2.36 -2.35", "B 0.09 -4.77 0.09 → 0.12 -4.83 0.07", "As -3.54 -1.16 3.70 → -3.50 -1.16 3.66", "B -4.74 -4.75 0.09 → -4.72 -4.77 0.04", "B 2.50 0.03 2.50 → 2.53 0.03 2.51", "As 1.27 -3.56 1.27 → 1.31 -3.63 1.24"]}, "run_times": ["r²SCAN single point, in the DFT code, 2 runs (65 atoms): 14 to 15 s each on 16 vCPUs (Intel Xeon).", "HSE06 single point, in the DFT code, 2 runs (65 atoms): 91 s each on 16 vCPUs (Intel Xeon).", "RPA+ single point on r²SCAN's orbitals, in the DFT code, 2 runs (65 atoms): 1,018 to 1,388 s each on 32 vCPUs (Intel Xeon).", "RPA+ single point on HSE06's orbitals, in the DFT code, 2 runs (65 atoms): 1,579 to 1,898 s each on 32 vCPUs (Intel Xeon)."]}